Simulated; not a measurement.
{"formula": "Mg4Zn2In", "space_group": "R-3m", "property": "Bader charges", "method": {"name": "r²SCAN, with Bader's analysis of the density", "program": "our DFT code", "known_error": "In our tests on over 100 crystals, our DFT code's and VASP's mean charges of an element differed by 0.01 e in the median, and by about 0.3 e at most, in perchlorates, where our DFT code's match a calculation with all the electrons."}, "notes": ["Sites are numbered by element in the order of the structure's list, and are given only where an element's atoms differ by 0.05 e or more.", "A Bader charge is not an oxidation state: in a salt it's usually smaller, and in an alloy it also counts how the atoms share the space.", "Our own script averages the atoms' charges, and gives any maximum of the density on a bond between two like atoms of a non-metal or metalloid to those atoms.", "Electrons between the atoms, as in an electride, count as an atom's unless the density has a maximum there."], "structure": {"cell": {"a": 4.683, "c": 22.891}, "sites": [["Mg", "6c", 0, 0, 0.1312], ["Mg", "6c", 0, 0, 0.3879], ["Zn", "6c", 0, 0, 0.2507], ["In", "3a", 0, 0, 0]], "relaxed_in": "r²SCAN", "starting_structure": "a calculated one from the Alexandria database"}, "values": {"mean_charges_e": {"Mg": 1.43, "Zn": -2.14, "In": -1.44}, "charges_of_unlike_sites_e": {"Mg1": 1.4, "Mg2": 1.46}, "mean_basin_volumes_Å3": {"Mg": 8.4, "Zn": 38.4, "In": 34.5}}, "ground_state": {"method": "r²SCAN", "program": "our DFT code", "energy_above_hull_meV_per_atom": 117, "magnetic_order": "none"}, "run_times": {"this_property": ["Our DFT code, r²SCAN single point with Bader charges (7 atoms, 784 k-points): 25 s on 4 vCPUs (Intel Xeon)."]}}